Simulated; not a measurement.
{"formula": "YSeF", "space_group": "P2_1/m", "property": "point defect", "of": {"defect": "Zr on Y's site", "site": ["Y", "2e", 0.5443, 0.25, 0.3726]}, "method": {"name": "r²SCAN supercell at one k-point, searched from several starting structures in PBEsol, corrected for its size, and set against HSE06's band edges", "program": "VASP 6.6.1, with our DFT code for the band edges and the permittivity, and pydefect 0.10.1 for the correction"}, "notes": ["Where Zr has a partly filled d or f shell, its levels are less sure, since r²SCAN misplaces such a shell.", "The remaining notes are on the crystal's structure and ground state.", "The gap in r²SCAN is typically 20 to 30% too narrow, by our tests."], "values": {"host_band_gap_eV": 3.05, "stable_charges": [1, 0, -1], "transition_levels": [{"charges": "+1/0", "above_valence_band_eV": 2.1, "below_conduction_band_eV": 0.95}, {"charges": "0/-1", "above_valence_band_eV": 2.71, "below_conduction_band_eV": 0.35}], "formation_energy_with_fermi_level_at_valence_band_top_eV": {"+1": -1.42, "0": 0.68, "-1": 3.38, "-2": 6.47, "-3": 10.22}, "formation_energy_with_fermi_level_in_mid_gap_eV": 0.11, "growth_for_these_energies": {"favours_the_defect": "most", "chemical_potentials_from_elements_at_0_K_eV": {"Zr": -1.37, "Y": -2.89}, "in_equilibrium_with": ["the phases into which the crystal would decompose, in its place", "solid Y₂Se₃ from the Materials Project", "solid Zr₂Se₃ (structure by analogy)"]}, "unpaired_electrons": {"+1": 0, "0": 1, "-1": 2}, "capture_of_a_carrier": {"charge_before": 0, "captures": "hole", "zero_phonon_line_eV": 2.1, "relaxation_energy_eV": 0.39, "mean_phonon_energy_meV": 27, "huang_rhys_factor": 14.5, "classical_barrier_to_nonradiative_capture_eV": 1.89, "emission_peak_if_radiative_eV": 1.71, "emission_width_at_300_K_eV": 0.35}}, "structure": {"cell": {"a": 9.982, "b": 4.086, "c": 13.033, "beta": 104.73}, "sites": [["Y", "2e", 0.0389, 0.25, 0.3799], ["Y", "2e", 0.377, 0.25, 0.8864], ["Y", "2e", 0.5443, 0.25, 0.3726], ["Y", "2e", 0.8831, 0.25, 0.8609], ["Se", "2e", 0.1602, 0.25, 0.9885], ["Se", "2e", 0.3289, 0.25, 0.4819], ["Se", "2e", 0.5868, 0.25, 0.7708], ["Se", "2e", 0.7579, 0.25, 0.2642], ["F", "2e", 0.0859, 0.25, 0.2062], ["F", "2e", 0.5503, 0.25, 0.0444], ["F", "2e", 0.9128, 0.25, 0.6935], ["F", "2e", 1.0189, 0.25, 0.5501]], "relaxed_in": "r²SCAN", "starting_structure": "a calculated one from the Materials Project"}, "ground_state": {"method": "r²SCAN", "program": "our DFT code", "energy_above_hull_meV_per_atom": 12, "magnetic_order": "none"}, "notes_on_the_results": {"notes": ["Charges from +1 to −3 were calculated, in a supercell of 72 atoms whose images lie 10.0 Å apart. There, at one mean-value k-point, away from Γ, VASP relaxed 22 defect structures with PBEsol, and then, with r²SCAN, the best at each charge that the defect held. A relaxation stops, often at its first step in the second functional, once it is predicted to gain under 4 meV more in the first or 8 meV in the second, and that gain is counted. One that runs out of steps may have up to 50 meV left. The size correction (after Kumagai and Oba) uses a static permittivity of 12.8 to 13.7 by axis. Of three sites it is on the one that is lowest at a charge of +1, by 0.48 and 1.13 eV in PBEsol. Its other charges were started only there, and on another site its levels may differ. Of the four sites that Y has, only three were calculated.", "Aligned by the mean electrostatic potential, HSE06's valence-band top lies 0.29 eV below r²SCAN's, and its conduction-band bottom 0.19 eV above r²SCAN's, whose gap is 2.58 eV with the supercell's settings. Unless it is said below, a deep level stays put while those edges move, so its depth changes by that edge's shift.", "At a charge of +1, it has 6 Se at 2.70 to 2.73 Å, where Y had 6 Se at 2.85 Å. At a charge of 0, with one unpaired electron and 80% of the atoms' spin on one Zr, it has 6 Se at 2.75 to 2.78 Å, where Y had 6 Se at 2.85 Å. At a charge of −1, with two unpaired electrons and 69% of the atoms' spin on one Zr, it has 6 Se at 2.78 to 2.85 Å, where Y had 6 Se at 2.85 Å.", "These energies put the crystal 12 meV per atom above its competing phases of other formulas, which is within the functional's error, so it is taken as level with them, which narrows the chemical potentials' range or fixes them.", "At a charge of 0 the defect can capture a hole from the valence-band top, which frees 2.10 eV. The atoms then move, by 1.7 amu^½ Å in mass-weighted distance, and give 0.39 eV to phonons, so the emission peaks at 1.71 eV. Of that relaxation, 0.20 eV is the correction for the cell's size, mostly for the ions' polarisation beyond it. The motion and its forces are only those within the cell. By the forces that set off that motion, the phonons' mean energy is 27 meV, and so the Huang–Rhys factor is 14. That makes the band 0.24 eV wide at half its height in the cold, and 0.35 eV at 300 K. The two states' parabolas cross 1.9 eV up, which is the classical barrier to capture without light. Any error in HSE06's gap passes into these energies. Stiff modes rule the phonons' mean energy, so the Huang–Rhys factor is a lower bound. In our tests in GaN, this method's emission peaks were 0.15 to 0.9 eV too low.", "F₂ is taken as no richer than at 1000 K and 1 bar, and all else is at 0 K. With the Fermi level less than 1.42 eV above the valence-band top its energy is below zero, so it would form until it had pushed the Fermi level back.", "At a charge of −3, where it isn't stable, the last carriers may be the band's own, which only so small a cell holds near the defect. Each charge's spin was chosen at a k-point that splits degenerate levels, and in PBEsol unless another came close there, so a higher one may be the true one. Only the nearest neighbours are listed, so longer bonds may be left out. HSE06 often makes so wide a gap too narrow, by a few tenths of an eV or, in the widest, by over 2 eV, so levels may lie further from one edge or both than is given, and one just inside the true gap may be missed. The edges' error also passes into the formation energies of charged states, and of those with a shallow or localised carrier."], "on_the_method": {"known_error": "Twenty donors' levels were 0.15 eV from measured ones on average, but the seven deeper than 0.1 eV were 0.4 off and the worst 1.4; formation energies were 0.5 eV off for Schottky and Frenkel pairs, nearly all in halides, and a like calculation of neutral oxygen vacancies was 0.8 eV off."}}, "run_times": {"this_property": ["Our DFT code, r²SCAN single point (24 atoms, 18 k-points): 19 s on 4 vCPUs (AMD EPYC).", "Our DFT code, HSE06 single point with band energies (24 atoms, 18 k-points, bands at 2 k-points): 4.5 min on 16 vCPUs (AMD EPYC).", "Our DFT code, r²SCAN single point with band energies (24 atoms, 36 k-points, bands at 4 k-points): 11 s on 16 vCPUs (AMD EPYC).", "Our DFT code, r²SCAN DFPT Γ-point phonons, permittivity and Born charges with their ground state (24 atoms, 36 k-points, further k-points of its own for the field's response): 3.0 min on 16 vCPUs (AMD EPYC).", "pydefect, finite-size charge corrections, 27 runs: 2 to 3 s each on 4 vCPUs, summing to 58 s.", "Its runs, timed or not, include those on the perfect crystal, and any on an element, but not those behind its hull of competing phases."]}}